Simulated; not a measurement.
{"formula": "Ba4Ta2O9", "space_group": "P6_3/m", "property": "dielectric response", "method": {"name": "r²SCAN perturbation theory, at 0 K", "program": "dft", "known_error": "In our tests against measurements, in r²SCAN, electronic permittivities under 5, in transition metals' compounds, were typically 10% off (4 crystals), and static ones under 20 were 4% off (85, mostly measured at room temperature)."}, "notes": ["The indices and the reflectance, at normal incidence, hold well below the gap and above the vibrations, and the polarisability is by Clausius and Mossotti's relation. A single permittivity is a mean over directions, and the single index and the reflectance follow from the mean electronic permittivity. The principal indices are listed lowest first, and the birefringence is their spread.", "Tensors have x along a and y in the plane of a and b, and a Born tensor is that of the atom at its site's listed position, with a row for each direction of the field. An element's sites are numbered in the structure's order.", "The listed frequencies are harmonic, at Γ and transverse, with each degenerate set given once. Stability away from Γ wasn't calculated.", "The values leave out spin–orbit coupling.", "The remaining notes are on the crystal's structure and ground state.", "In a wide-gap oxide of Ti, V, Nb, Ta, Mo or W, the gap in r²SCAN is typically 0 to 15% below the measured edge of absorption, by our tests."], "values": {"static_permittivity": 17.0, "electronic_permittivity": 3.63, "ionic_permittivity": 13.4, "refractive_index": 1.91, "principal_refractive_indices": [1.837, 1.94, 1.94], "birefringence": 0.103, "reflectance_below_the_gap": 0.097, "electronic_polarisability_Å3_per_formula_unit": 29.7, "static_permittivity_tensor": [[18.7, 0, 0], [0, 18.7, 0], [0, 0, 13.6]], "electronic_permittivity_tensor": [[3.76, 0, 0], [0, 3.76, 0], [0, 0, 3.37]], "born_charges_e": [{"site": "Ba1", "mean": 2.61, "tensor": [[2.99, 0.01, 0], [-0.01, 2.99, 0], [0, 0, 1.85]]}, {"site": "Ba2", "mean": 3.19, "tensor": [[2.7, 0.15, 0], [-0.15, 2.7, 0], [0, 0, 4.18]]}, {"site": "Ba3", "mean": 2.74, "tensor": [[3.1, -0.1, 0], [0.1, 3.1, 0], [0, 0, 2.01]]}, {"site": "Ta", "mean": 5.02, "tensor": [[5.31, 0.07, 0], [-0.07, 5.31, 0], [0, 0, 4.45]]}, {"site": "O1", "mean": -2.41, "tensor": [[-1.81, -0.27, 0], [-0.25, -3.08, 0], [0, 0, -2.36]]}, {"site": "O2", "mean": -2.35, "tensor": [[-1.84, -0.45, -0.12], [-0.43, -3.23, -1.01], [-0.09, -1.06, -1.97]]}], "infrared_active_frequencies_cm-1": [71, 76, 94, 107, 129, 142, 167, 212, 300, 300, 316, 431, 499, 625, 760], "permittivity_that_each_adds": [1.44, 0.0, 0.37, 4.12, 1.89, 0.78, 0.79, 0.0, 1.65, 0.79, 0.44, 0.05, 0.34, 0.68, 0.05], "other_optical_frequencies_cm-1": [38, 43, 47, 49, 80, 89, 96, 97, 101, 101, 126, 127, 129, 130, 153, 160, 164, 170, 170, 204, 216, 224, 269, 273, 299, 304, 314, 323, 355, 360, 365, 431, 443, 444, 531, 532, 585, 626, 637, 638, 793, 797, 803], "highest_polar_longitudinal_frequency_cm-1": 786}, "structure": {"cell": {"a": 6.095, "c": 16.527}, "sites": [["Ba", "2a", 0, 0, 0.25], ["Ba", "2b", 0, 0, 0], ["Ba", "4f", "1/3", "2/3", 0.1336], ["Ta", "4f", "1/3", "2/3", 0.6596], ["O", "6h", 0.4738, 0.046, 0.25], ["O", "12i", 0.109, 0.3562, 0.6084]], "relaxed_in": "r²SCAN", "starting_structure": "a calculated one from the Materials Project"}, "ground_state": {"method": "r²SCAN", "program": "dft", "energy_above_hull_meV_per_atom": 0, "magnetic_order": "none"}, "notes_on_the_results": {"notes": ["Of the 13.4 that the ions add to the mean permittivity, 4.12 comes from the vibration at 107 cm⁻¹ (kinetic energy 55% Ba, 32% O and 12% Ta), 1.89 from that at 129 cm⁻¹ (80% Ba and 14% O) and 1.65 from that at 300 cm⁻¹ (79% O and 20% Ta). The lowest vibration that adds 0.1 or more is at 71 cm⁻¹ (56% Ba and 34% Ta), and adds 1.44. The polar vibrations' mean frequency, weighted by what each adds and taken over inverse squares, is 122 cm⁻¹.", "The lowest optical vibration's kinetic energy is 47% Ba, 36% Ta and 17% O, and the highest one's 98% O.", "The structure's symmetry forbids piezoelectricity."]}, "run_times": {"this_property": ["r²SCAN DFPT Γ-point phonons, permittivity and Born charges with their ground state (30 atoms, 32 k-points): 23 min on 16 vCPUs (Intel Xeon)."]}}